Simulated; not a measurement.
{"formula": "ZnFeGe2O6", "space_group": "C2/c", "property": "effective masses", "method": {"name": "r²SCAN+U without spin–orbit coupling or phonons, as the bare bands' conductivity masses, averaged over each edge's carriers at 300 K", "program": "The DFT code and BoltzTraP2 26.3.1"}, "notes": ["A carrier's mass is the harmonic mean over directions.", "The distance to the next band is the least at one k-point, among the states within 0.1 eV of the edge.", "The moments are held in their order, which a real crystal may have lost at 300 K. Another order, even of nearly the same energy, can halve or double a heavy mass.", "Values are capped at 50 mₑ. A heavier mass is only rough, and the interpolation's noise can make it far too light.", "These masses can depend strongly on the U, and with the same U two codes differed by a quarter in one of our tests. Real carriers in such a crystal may hop as small polarons, which are left out.", "The remaining notes are on the crystal's structure and ground state.", "In our tests on oxides, the gap in r²SCAN with a U missed measured ones by 0.5 eV on average, and was about as often too wide as too narrow.", "r²SCAN+U can choose the wrong magnetic order, or give one to a crystal that really has none."], "caution": "Some of these results are doubtful; see the notes after them.", "values": {"electron_mass_mₑ": 0.34, "electron_masses_by_direction_mₑ": {"at 4° from the normal to the ab plane": 0.3, "at 4° from a": 0.35, "along b": 0.36}, "electron_density_of_states_mass_mₑ": 0.33, "effective_density_of_conduction_states_at_300_K_per_cm3": 4.8e+18, "distance_to_the_next_conduction_band_of_its_spin_eV": 1.78, "hole_mass_mₑ": 14, "hole_masses_by_direction_mₑ": {"along c": 4.8, "normal to the bc plane": "over 50", "along b": "over 50"}, "hole_density_of_states_mass_mₑ": 12, "effective_density_of_valence_states_at_300_K_per_cm3": 1e+21, "distance_to_the_next_valence_band_of_its_spin_eV": 0.16}, "structure": {"cell": {"a": 9.756, "b": 9.132, "c": 5.19, "beta": 101.58}, "sites": [["Zn", "4e", 0, 0.2321, 0.25], ["Fe", "4e", 0, 0.592, 0.25], ["Ge", "8f", 0.1986, 0.0927, 0.7786], ["O", "8f", 0.1143, 0.2405, 0.6119], ["O", "8f", 0.119, 0.4081, 0.1428], ["O", "8f", 0.1412, 0.067, 0.0838]], "relaxed_in": "r²SCAN+U (U = 2.5 eV on Fe)", "starting_structure": "a calculated one from the Materials Project"}, "ground_state": {"method": "r²SCAN+U", "program": "dft", "energy_above_hull_meV_per_atom": 26, "magnetic_order": "antiferromagnetic"}, "notes_on_the_results": {"notes": ["Holes: 4.84 mₑ along c, 2500 normal to the bc plane and 2500 along b, with a harmonic mean of 14.5. Their density-of-states mass, with all bands and valleys, is 11.8 mₑ. At the edge's own wavevector, the next band of its spin lies 0.31 eV lower. Among the states within 0.1 eV of the edge, that vertical distance falls to about 0.16 eV.", "The magnetic cell is twice as large as the crystal's primitive cell. That folds the bands, so the next band can be the same one, brought from another wavevector."], "on_the_method": {"known_error": "We have no test on magnets or on bands as narrow as its holes', whose masses depend strongly on the functional and the U, and whose real carriers often hop as small polarons."}}, "run_times": {"this_property": ["r²SCAN+U single point with band energies, 6 runs (40 atoms, 96 k-points, spin-polarised): from 74 s (bands at 72 k-points) to 3.8 min (bands at 320 k-points) on 16 vCPUs (AMD EPYC), summing to 13 min.", "BoltzTraP2, band interpolation and Boltzmann transport (40 atoms, 6 bands, 351 irreducible k-points): 11 s on 4 vCPUs (Intel Xeon).", "Together these used 3.4 vCPU-hours."]}}